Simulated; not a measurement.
{"formula": "Ca3SiO5", "space_group": "R3m", "property": "dielectric response", "method": {"name": "r²SCAN perturbation theory, at 0 K", "program": "dft", "known_error": "In our tests against measurements, in r²SCAN, electronic permittivities of main-group and closed-shell compounds were typically 4% too high (65 crystals), and static ones under 20 were 4% off (85, mostly measured at room temperature)."}, "notes": ["The indices and the reflectance, at normal incidence, hold well below the gap and above the vibrations, and the polarisability is by Clausius and Mossotti's relation. A single permittivity is a mean over directions, and the single index and the reflectance follow from the mean electronic permittivity. The principal indices are listed lowest first, and the birefringence is their spread.", "Tensors have x along a and y in the plane of a and b, and a Born tensor is that of the atom at its site's listed position, with a row for each direction of the field. An element's sites are numbered in the structure's order.", "The listed frequencies are harmonic, at Γ and transverse, with each degenerate set given once. Stability away from Γ wasn't calculated.", "The static permittivity is for a cell that keeps its shape, so it leaves out any part from a piezoelectric strain.", "The remaining notes are on the crystal's structure and ground state.", "The gap in r²SCAN is typically 20 to 30% too narrow, by our tests."], "structure": {"cell": {"a": 7.119, "c": 25.142}, "sites": [["Ca", "9b", 0.1504, 0.8496, 0], ["Ca", "9b", 0.1663, 0.8337, 0.7769], ["Ca", "9b", 0.1829, 0.8171, 0.5547], ["Si", "3a", 0, 0, 0.2239], ["Si", "3a", 0, 0, 0.4379], ["Si", "3a", 0, 0, 0.6587], ["O", "3a", 0, 0, 0.059], ["O", "3a", 0, 0, 0.1595], ["O", "3a", 0, 0, 0.3721], ["O", "3a", 0, 0, 0.5928], ["O", "3a", 0, 0, 0.8294], ["O", "3a", 0, 0, 0.945], ["O", "9b", 0.1239, 0.8761, 0.6816], ["O", "9b", 0.125, 0.875, 0.4599], ["O", "9b", 0.208, 0.792, 0.9109]], "relaxed_in": "r²SCAN", "starting_structure": "a calculated one from the Materials Project"}, "values": {"static_permittivity": 9.55, "electronic_permittivity": 3.04, "ionic_permittivity": 6.51, "refractive_index": 1.74, "principal_refractive_indices": [1.743, 1.743, 1.744], "birefringence": 0.002, "reflectance_below_the_gap": 0.073, "electronic_polarisability_Å3_per_formula_unit": 11.8, "static_permittivity_tensor": [[8.91, 0, 0], [0, 8.91, 0], [0, 0, 10.8]], "electronic_permittivity_tensor": [[3.04, 0, 0], [0, 3.04, 0], [0, 0, 3.04]], "born_charges_e": [{"site": "Ca1", "mean": 2.3, "tensor": [[2.37, -0.1, 0], [-0.1, 2.25, 0], [0.07, -0.04, 2.28]]}, {"site": "Ca2", "mean": 2.32, "tensor": [[2.41, -0.16, -0.17], [-0.16, 2.23, 0.1], [-0.17, 0.1, 2.31]]}, {"site": "Ca3", "mean": 2.3, "tensor": [[2.36, -0.12, 0.02], [-0.12, 2.22, -0.01], [-0.04, 0.02, 2.34]]}, {"site": "Si1", "mean": 3.07, "tensor": [[3.16, 0, 0], [0, 3.16, 0], [0, 0, 2.88]]}, {"site": "Si2", "mean": 2.97, "tensor": [[3.02, 0, 0], [0, 3.02, 0], [0, 0, 2.88]]}, {"site": "Si3", "mean": 3.02, "tensor": [[3.09, 0, 0], [0, 3.09, 0], [0, 0, 2.88]]}, {"site": "O1", "mean": -2.18, "tensor": [[-2.15, 0, 0], [0, -2.15, 0], [0, 0, -2.25]]}, {"site": "O2", "mean": -1.91, "tensor": [[-1.65, 0, 0], [0, -1.65, 0], [0, 0, -2.42]]}, {"site": "O3", "mean": -1.96, "tensor": [[-1.75, 0, 0], [0, -1.75, 0], [0, 0, -2.37]]}, {"site": "O4", "mean": -1.94, "tensor": [[-1.75, 0, 0], [0, -1.75, 0], [0, 0, -2.33]]}, {"site": "O5", "mean": -2.21, "tensor": [[-2.16, 0, 0], [0, -2.16, 0], [0, 0, -2.31]]}, {"site": "O6", "mean": -2.19, "tensor": [[-2.08, 0, 0], [0, -2.08, 0], [0, 0, -2.41]]}, {"site": "O7", "mean": -1.94, "tensor": [[-2.31, 0.47, -0.23], [0.47, -1.77, 0.14], [-0.21, 0.12, -1.72]]}, {"site": "O8", "mean": -1.93, "tensor": [[-2.26, 0.34, -0.35], [0.34, -1.88, 0.2], [-0.28, 0.16, -1.65]]}, {"site": "O9", "mean": -1.95, "tensor": [[-2.33, 0.48, 0.26], [0.48, -1.78, -0.15], [0.26, -0.15, -1.73]]}], "infrared_active_frequencies_cm-1": [68, 120, 155, 165, 169, 177, 186, 196, 210, 217, 223, 227, 229, 242, 247, 266, 278, 285, 290, 308, 329, 337, 338, 354, 359, 374, 390, 406, 431, 445, 485, 506, 507, 529, 536, 540, 543, 813, 824, 879, 884, 906, 907, 920, 939, 971], "permittivity_that_each_adds": [0.0, 0.0, 0.04, 0.0, 0.76, 0.05, 0.0, 0.25, 0.03, 0.12, 0.97, 0.2, 0.74, 0.0, 0.42, 0.03, 0.54, 0.08, 0.06, 0.09, 0.18, 0.51, 0.01, 0.27, 0.08, 0.03, 0.11, 0.06, 0.02, 0.21, 0.02, 0.17, 0.05, 0.0, 0.0, 0.01, 0.01, 0.04, 0.0, 0.0, 0.06, 0.01, 0.11, 0.02, 0.12, 0.02], "other_optical_frequencies_cm-1": [86, 92, 160, 239, 250, 283], "highest_polar_longitudinal_frequency_cm-1": 996}, "measured": ["Measured: refractive index 1.718 (hatrurite, at 589 nm, along c).", "Measured: refractive index 1.722 (hexagonal, at 589 nm, in the basal plane).", "Measured: size of the birefringence 0.006 (hatrurite, at 589 nm, approximate value, natural mineral)."], "ground_state": {"method": "r²SCAN", "program": "dft", "energy_above_hull_meV_per_atom": 52, "magnetic_order": "none"}, "notes_on_the_results": {"notes": ["Of the 6.51 that the ions add to the mean permittivity, 0.97 comes from the vibration at 223 cm⁻¹ (kinetic energy 43% Ca, 40% O and 17% Si), 0.76 from that at 169 cm⁻¹ (58% O, 22% Si and 20% Ca) and 0.74 from that at 229 cm⁻¹ (67% Ca and 26% O). The polar vibrations' mean frequency, weighted by what each adds and taken over inverse squares, is 247 cm⁻¹.", "The lowest optical vibration's kinetic energy is 56% Ca and 44% O, and the highest one's 61% O and 39% Si.", "The remaining notes are on the crystal's structure and ground state.", "Another structure of this formula, one from the Materials Project in space group P-1, lies 36 meV per atom below the crystal."]}, "run_times": {"this_property": ["r²SCAN DFPT Γ-point phonons, permittivity and Born charges with their ground state (27 atoms, 25 k-points, 36-point k-mesh for the field's response in a reduced basis): 21 min on 16 vCPUs (Intel Xeon)."]}}